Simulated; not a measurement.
{"formula": "CaZn2In", "space_group": "Pmma", "property": "optical response and colour of a metal", "method": {"name": "r²SCAN", "program": "dft", "known_error": "In our tests on 21 metals, its reflectance near 633 nm missed the measured one by 4 percentage points in the median, but by 19 to 28 in copper, TiN and AuAl₂, and in an earlier test by 38 in VN."}, "notes": ["The spectrum is that of independent particles, without local fields or spin–orbit coupling. The free electrons' damping isn't calculated, but taken as 0.1 eV. The transitions between bands are smeared by 0.1 eV, and their lifetimes, which would smooth peaks and dips, are left out.", "A reflectance is a flat surface's at normal incidence, and the colour is that of its mirror reflection in daylight. They and ε are means over polarisations. The film is free-standing and has that mean ε, and the sunlight is AM1.5G. The sphere is far smaller than the wavelength, and a value for a range is a mean over photon energy.", "The lowest plasmon is taken as the first energy at which ε₁ rises through zero with an ε₂ under 2, or under 5 if that zero is sharp. The strongest peak of energy loss can lie far higher. Over 8 eV ε₁ often grazes zero, so the plasmon can be many eV wide, and another zero could have counted. Its energy hasn't been tested against measurement."], "structure": {"cell": {"a": 5.214, "b": 4.267, "c": 7.499}, "sites": [["Ca", "2e", 0.25, 0, 0.3093], ["Zn", "2b", 0, 0.5, 0], ["Zn", "2e", 0.25, 0, 0.9052], ["In", "2f", 0.25, 0.5, 0.6456]], "relaxed_in": "r²SCAN", "starting_structure": "a calculated one, made by putting other elements into a structure from the Materials Project or the Crystallography Open Database and relaxing it with the learned potential PET-OMat"}, "values": {"unscreened_plasma_energy_of_free_electrons_eV": 5.41, "least_unscreened_plasma_energy_over_polarisations_eV": 4.96, "polarisation_of_plasmon_and_onset": "along b", "lowest_plasmon_eV": 11.48, "interband_onset_eV": null, "reflectance_percent": {"450 nm": 65, "550 nm": 67, "633 nm": 66, "650 nm": 66}, "permittivity_at_633_nm": {"ε1": -11, "ε2": 27}, "interband_ε2": {"0.5 eV": 39, "0.75 eV": 36, "1 eV": 33, "1.25 eV": 33, "1.5 eV": 34, "2 eV": 25, "3 eV": 11, "5 eV": 4.4}, "plasmonic_quality_−ε1/ε2_at_633_nm": 0.41, "colour_CIELAB": {"L*": 85, "a*": -1, "b*": 2, "C*": 2}, "sunlight_absorbed_by_an_opaque_piece_percent": 32, "daylight_through_a_10_nm_film_percent": 18, "width_of_hyperbolic_range_eV": 0.0, "absorption_of_a_small_sphere_in_water_um2_per_um3": {"400 to 700 nm": 14, "700 to 1350 nm": 4.1}, "mean_interband_ε2_from_800_to_2500_nm": 35}, "ground_state": {"method": "r²SCAN", "program": "dft", "energy_above_hull_meV_per_atom": 33, "magnetic_order": "none"}, "notes_on_the_results": {"notes": ["The free electrons' plasma energy is 5.41 eV (5.5 along a, 5.7 along b and 5.0 along c). The plasmon is given for light polarised along b, where the crystal conducts best. That polarisation's ε₁ first rises through zero at 1.14 eV, but with an ε₂ of 24 that is too damped to count as a plasmon. The lowest zero that is sharp, or has little loss, is the plasmon at 11.48 eV.", "For light polarised along b, the ε₂ of the transitions between bands is already over 1 at 0.3 eV, the lowest energy that is looked at, so no onset is given. A clear window, in which it stays under 1 just above the plasmon, is looked for only where the plasmon lies under 5 eV.", "At 633 nm, depending on the polarisation, it reflects 63% along a, 69% along b and 66% along c, a contrast of 6 points.", "The absorption of a small sphere of it in water has no strong, clear peak between 0.5 and 5 eV, but rises to 116 μm² per μm³ by 5 eV. The sphere's plasmon needs ε₁ near −3.5 and a small ε₂.", "From 1.14 eV to 1.66 eV, ε₁ is negative for one polarisation and positive for another. But to count as hyperbolic it has to be larger in size than ε₂ in both, and no such range is 0.05 eV wide. Within that stretch it comes nearest at 1.40 eV, where ε is −12 + 31i along a, 8.0 + 30i along b and −13 + 48i along c."]}, "run_times": {"this_property": ["r²SCAN single point with independent-particle optics (8 atoms, 336 k-points, 168-point k-mesh for the optics, 107 bands, k·p interpolation between the k-points): 78 s on 4 vCPUs (AMD EPYC)."]}}